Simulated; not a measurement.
{"formula": "Mg3SiO4F2", "space_group": "Pnma", "property": "band gap", "method": {"name": "HSE06, without phonons or spin–orbit coupling, but for the values that name the coupling", "program": "dft"}, "structure": {"cell": {"a": 10.248, "b": 8.718, "c": 4.707}, "sites": [["Mg", "4c", 0.0933, 0.25, 0.0065], ["Mg", "8d", 0.1328, 0.5698, 0.5101], ["Si", "4c", 0.2802, 0.25, 0.5806], ["O", "4c", 0.279, 0.25, 0.2379], ["O", "4c", 0.4261, 0.25, 0.7227], ["O", "8d", 0.2086, 0.103, 0.7326], ["F", "8d", 0.0332, 0.0846, 0.2733]], "relaxed_in": "r²SCAN", "starting_structure": "a measured one from the Crystallography Open Database"}, "values": {"band_gap_eV": 7.19, "gap_type": "direct", "valence_top_at": "Γ", "conduction_bottom_at": "Γ", "least_direct_gap_eV": 7.19, "band_gap_with_spin_orbit_eV": 7.19}, "ground_state": {"method": "r²SCAN", "program": "dft", "energy_above_hull_meV_per_atom": 0, "band_gap_eV": 6.12, "magnetic_order": "none"}, "notes_on_the_results": {"notes": ["Spin–orbit coupling doesn't change the gap in r²SCAN on this structure, and so is taken not to change HSE06's."], "on_the_method": {"known_error": "In our tests on 19 crystals other than halides to which it gave over 6 eV, HSE06 missed the measured gap, mostly an edge of absorption, by 0.65 eV on average, and was usually too narrow."}}, "run_times": {"this_property": ["HSE06 single point (40 atoms, 16 k-points): 2.3 min on 16 vCPUs (AMD EPYC).", "r²SCAN+SOC single point with band energies (40 atoms, 24 k-points, with a search for the band edges over many further k-points): 13 min on 16 vCPUs (AMD EPYC).", "Together these used 4.2 vCPU-hours.", "Of these, the runs added for a study of the band edges with spin–orbit coupling (methods run: r²SCAN+SOC) used 3.6 vCPU-hours.", "A calculation may also rest on runs that weren't added for it."]}}